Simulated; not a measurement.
{"formula": "Cd2Si2AsP3", "space_group": "C2", "property": "Raman spectrum", "method": {"name": "harmonic modes at Γ, from force constants, Born charges and Raman tensors by perturbation theory in r²SCAN, with Placzek's formula for a powder's areas at 532 nm and 300 K, off resonance", "program": "The DFT code, with our own scripts for the modes, their symmetries and their areas", "known_error": "In our tests on 40 insulators, half of 110 measured Raman lines were met within 1.4%, and nine in ten within 7%; the line of largest area was the one that is measured strongest in 8 of 10 crystals (whose spectra we took from memory), and no efficiency was set against a measured one."}, "notes": ["Strongest means of largest area. Widths aren't calculated, and a narrow line may stand taller.", "Only a few kinds of bond are examined in naming a mode's motion, so it may also stretch others.", "The remaining notes are on the crystal's structure and ground state.", "The gap in r²SCAN is typically 20 to 30% too narrow, by our tests."], "caution": "Some of these results are doubtful; see the notes after them.", "structure": {"cell": {"a": 12.007, "b": 5.73, "c": 5.77, "beta": 118.15}, "sites": [["Cd", "4c", 0.1289, 0, 0.8713], ["Si", "4c", 0.1271, 0.4871, 0.3822], ["As", "2a", 0, 0.7016, 0], ["P", "2b", 0, 0.2861, 0.5], ["P", "4c", 0.2497, 0.2394, 0.2969]], "relaxed_in": "r²SCAN", "starting_structure": "a calculated one from the Open Quantum Materials Database"}, "values": {"lines_allowed_by_symmetry": 21, "strongest_line_cm-1": 85, "strongest_line_percent_of_area": 16, "strongest_line_efficiency_1e-9_per_cm_per_sr": 320, "total_efficiency_1e-9_per_cm_per_sr": 2000, "lines": [{"frequency_cm-1": 64, "symmetry": "B", "area_percent_of_strongest": 11, "kinetic_energy_and_motion": "Cd 77%"}, {"frequency_cm-1": 65, "symmetry": "A", "area_percent_of_strongest": 6, "kinetic_energy_and_motion": "Cd 79%"}, {"frequency_cm-1": 85, "symmetry": "A", "area_percent_of_strongest": 100, "kinetic_energy_and_motion": "Cd 91%"}, {"frequency_cm-1": 101, "symmetry": "B", "area_percent_of_strongest": 82, "kinetic_energy_and_motion": "Cd 41%, Si 24%, As 21%"}, {"frequency_cm-1": 137, "symmetry": "B", "area_percent_of_strongest": 42, "kinetic_energy_and_motion": "Cd 35%, Si 25%, As 20%"}, {"frequency_cm-1": 148, "symmetry": "A", "area_percent_of_strongest": 40, "kinetic_energy_and_motion": "Cd 43%, Si 25%, P 25%"}, {"frequency_cm-1": 200, "symmetry": "B", "area_percent_of_strongest": 6, "kinetic_energy_and_motion": "As 73%, Cd 20%"}, {"frequency_cm-1": 206, "symmetry": "A", "area_percent_of_strongest": 18, "kinetic_energy_and_motion": "As 50%, Si 21%, P 16%"}, {"frequency_cm-1": 235, "symmetry": "B", "area_percent_of_strongest": 9, "kinetic_energy_and_motion": "P 45%, Si 29%, Cd 15%"}, {"frequency_cm-1": 272, "symmetry": "A", "area_percent_of_strongest": 27, "kinetic_energy_and_motion": "P 85%"}, {"frequency_cm-1": 280, "symmetry": "A", "area_percent_of_strongest": 44, "kinetic_energy_and_motion": "P 61%, Si 23%"}, {"frequency_cm-1": 288, "symmetry": "B", "area_percent_of_strongest": 4, "kinetic_energy_and_motion": "P 84%"}, {"frequency_cm-1": 289, "symmetry": "B", "area_percent_of_strongest": 4, "kinetic_energy_and_motion": "P 93%"}, {"frequency_cm-1": 315, "symmetry": "A", "area_percent_of_strongest": 84, "kinetic_energy_and_motion": "P 76%, Si 20%"}, {"frequency_cm-1": 328, "symmetry": "B", "area_percent_of_strongest": 17, "kinetic_energy_and_motion": "P 51%, Si 27%, As 21%; stretches Si–As"}, {"frequency_cm-1": 406, "symmetry": "A", "area_percent_of_strongest": 65, "kinetic_energy_and_motion": "Si 76%, P 19%; stretches Si–As"}, {"frequency_cm-1": 425, "symmetry": "B", "area_percent_of_strongest": 5, "kinetic_energy_and_motion": "P 49%, Si 46%; stretches Si–P"}, {"frequency_cm-1": 441, "symmetry": "A", "area_percent_of_strongest": 8, "kinetic_energy_and_motion": "Si 64%, P 36%; stretches Si–P"}, {"frequency_cm-1": 444, "symmetry": "B", "area_percent_of_strongest": 2, "kinetic_energy_and_motion": "Si 63%, P 36%; stretches Si–P"}, {"frequency_cm-1": 469, "symmetry": "A", "area_percent_of_strongest": 19, "kinetic_energy_and_motion": "Si 52%, P 47%; stretches Si–P"}, {"frequency_cm-1": 475, "symmetry": "B", "area_percent_of_strongest": 17, "kinetic_energy_and_motion": "P 51%, Si 49%; stretches Si–P"}], "optical_modes_by_where_symmetry_allows_them": {"Raman and infrared": "10A + 11B"}, "mean_electronic_permittivity": 10.01}, "ground_state": {"method": "r²SCAN", "program": "dft", "energy_above_hull_meV_per_atom": 3, "magnetic_order": "none"}, "notes_on_the_results": {"notes": ["The line at 315 cm⁻¹ is 84% as strong as the strongest, so a small error could make them change places.", "In the vibration at 85 cm⁻¹, with the largest move of an atom taken as 0.1 Å, the first-order changes of length include −0.03 to +0.03 Å for Cd–P (2.56 to 2.58 Å long) and −0.03 Å for Cd–As (2.64 Å long).", "For the three strongest lines, the sites with at least 15% of the kinetic energy are: Cd (91%) in the A line at 85 cm⁻¹; P2 (76%) and Si (20%) in the A line at 315 cm⁻¹; Cd (41%), Si (24%) and As (21%) in the B line at 101 cm⁻¹. An element's sites are numbered in the structure's order.", "With a least direct gap of only 1.53 eV in r²SCAN, the Raman strengths are rough, and in our test a gap of 1.2 eV gave ZnO the wrong strongest line. They grow fast as a gap narrows, so any error in the gap shows in them, and a laser of 2.33 eV that is near the real gap, or above it, gives other strengths, by resonance.", "Polar modes are given at their transverse frequencies, with only the Raman area that is scattered within about 15 cm⁻¹ of those. Their longitudinal and oblique waves scatter at other frequencies, up to 497 cm⁻¹, and are left out of the lines, the total and the shares.", "A separate calculation of its harmonic spectrum, by frozen waves, found no imaginary mode at its own wavevectors."]}, "run_times": {"this_property": ["r²SCAN DFPT Γ-point phonons, permittivity and Born charges with their ground state (8 atoms, 96 k-points, further k-points of its own for the field's response): 45 s on 16 vCPUs (AMD EPYC).", "r²SCAN DFPT Raman tensors and χ⁽²⁾ with their ground state (8 atoms, 4×4×4 k-mesh, 7×7×7 k-mesh for the density and further k-points of its own for the field's response): 5.8 min on 16 vCPUs (AMD EPYC).", "Together these used 1.8 vCPU-hours."]}}